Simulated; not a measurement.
{"formula": "Ba2ZnP2", "space_group": "Cmc2_1", "property": "refractive index and optical absorption", "method": {"name": "r²SCAN+rVV10 by independent particles, moved to HSE06's gap, without excitons, local fields, phonons or spin–orbit coupling", "program": "dft", "known_error": "In our tests on 54 crystals with direct gaps over 1.2 eV, it missed the refractive index measured below the gap by 3% on average, while Abbe numbers were about a quarter too high, and absorption near the edge was often only half the measured."}, "caution": "Some of these results are doubtful; see the notes after them.", "structure": {"cell": {"a": 4.266, "b": 17.926, "c": 7.732}, "sites": [["Ba", "4a", 0, 0.0306, 0], ["Ba", "4a", 0, 0.2094, 0.3133], ["Zn", "4a", 0, 0.3827, 0.0971], ["P", "4a", 0, 0.1599, 0.7154], ["P", "4a", 0, 0.4253, 0.8046]], "relaxed_in": "r²SCAN+rVV10", "starting_structure": "a calculated one from the Open Quantum Materials Database"}, "values": {"refractive_index_at_long_wavelengths": 2.93, "electronic_permittivity": 8.58, "refractive_index_at_589_nm": 3.35, "refractive_index_at_589_nm_by_polarisation": {"along a": 3.36, "along b": 3.42, "along c": 3.27}, "birefringence_at_long_wavelengths": 0.147, "birefringence_at_589_nm": 0.143, "abbe_number": null, "onset_of_direct_absorption_at_1_per_μm_eV": 1.45, "onset_above_band_gap_eV": 0.79, "onset_of_direct_absorption_at_10_per_μm_eV": 1.85, "direct_absorption_at_589_nm_per_μm": 13, "efficiency_of_an_ideal_solar_cell_0.5_μm_thick_by_direct_absorption_percent": 11.4}, "ground_state": {"method": "r²SCAN+rVV10", "program": "dft", "energy_above_hull_meV_per_atom": 31, "magnetic_order": "none"}, "notes_on_the_results": {"notes": ["Every transition is moved up by 0.38 eV, which makes the least direct gap 1.12 eV, as in HSE06. The band gap in HSE06 is 0.66 eV, and without phonons nothing is absorbed between the two.", "The transition across r²SCAN+rVV10's least direct gap, at Γ, is weak: its Kane energy 2|p|²/m is 0.11 eV, as a mean over polarisations (0.32 along a, 0.00 along b and 0.00 along c). The first transition at that point whose mean Kane energy is 1 eV or more lies 0.48 eV higher.", "Direct absorption that is under 1 per μm, but can still matter in a thick piece, begins at the least direct gap of 1.12 eV.", "Some polarisation reaches 1 per μm at 1.29 eV, and at 1.56 eV all of them do, a spread of 0.27 eV. By axis, it is first reached at 1.29 eV along a, 1.56 eV along b and 1.47 eV along c.", "Up to 8 eV, the mean ε₂, smoothed by 0.1 eV, has peaks of 9.0 at 3.0 eV, 10 at 4.1 eV and 9.7 at 4.9 eV.", "Light of 589 nm lies above the direct gap, so the index there is the real part of a complex one, which we haven't tested and which can change fast with the wavelength. The mean index rises by 0.1527 from 656 to 486 nm, for an Abbe number of 15.4, which doesn't count, since the crystal absorbs at or near those wavelengths.", "Sunlight (AM1.5G) offers 61.1 mA/cm² above the band gap of 0.66 eV, of which a film 500 nm thick on a mirror, with no reflection at its front, absorbs 33.8 by direct transitions. With only the radiative loss of a perfect absorber with that gap, a film's efficiency would be 11.4%. With so indirect a gap a real film also absorbs with a phonon's help, as silicon does, and could be far more efficient.", "The onsets share the error of HSE06's gap. In our tests on 27 semiconductors to which it gave under 1 eV, HSE06 missed the measured gap by 0.2 eV on average.", "The remaining notes are on the crystal's structure and ground state.", "The crystal lies 31 meV per atom above another structure of this formula, one built by analogy with a form of Ba₂ZnAs₂, in space group Ibam.", "In r²SCAN+rVV10, a gap as narrow as this crystal's is often half the real one, or less."]}, "run_times": {"this_property": ["HSE06 single point with band energies (10 atoms, 80 k-points, bands at 1 k-point): 25 s on 16 vCPUs (AMD EPYC).", "r²SCAN+rVV10 single point with independent-particle optics (10 atoms, 144 k-points, 115 bands, k·p interpolation between the k-points): 87 s on 4 vCPUs (AMD EPYC).", "r²SCAN+rVV10 single point with independent-particle optics (10 atoms, 144 k-points, 1 k-point for the optics, 37 empty bands): 60 s on 4 vCPUs (AMD EPYC).", "Together these used 16 vCPU-minutes."]}}